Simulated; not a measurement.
{"material": "amorphous Hf₀.₇Ge₀.₃O₂ on GaN", "family": "amorphous insulators on GaN and silicon carbide", "design": {"channel": "GaN", "host": "Hf", "guest": "Ge", "share": 0.3, "nitrogen": 0}, "what": "one periodic stack of amorphous Hf₀.₇Ge₀.₃O₂ and GaN(0001), with two interfaces", "formula": "Ga120Hf26Ge11H18N120O83", "method": "Quenched from the melt with the learned potential PET-MAD, and partly relaxed in r²SCAN with the channel's inner planes held. The barriers use this stack's line-up, HSE06 edges for the channel, and dielectric-dependent PBE0 edges for the vibrating glass. The channel is two mirrored halves, whose backs are capped with hydrogen and face each other across a gap.", "check_against_measurements": {"summary": "Barriers for holes were compared with 18 photoemission values from three groups, mostly of simple oxides on GaN. A change of insulator within one group's values was 0.63 eV off, against 1.03 eV for predicting no change, but among the metal oxides alone it was hardly better than predicting no change. Barriers for electrons failed the same check (1.6 eV off, no better than no change), and oxynitrides, the interface's own dipole and the other properties are unchecked.", "properties": {"barrier for holes": {"bar": "missed, with an error in a change of 0.63 eV, where 0.5 was allowed and predicting no change gives 1.03", "least_change_taken_as_resolved": "0.65 eV"}}, "failed": {"barrier for electrons": "an error in a change of 1.63 eV, against a bar of 0.50 and 1.60 for predicting no change"}}, "known_limit": "Against 12 measured cases on GaN and SiC, ten of this method's conduction edges were within about 0.8 eV, as often high as low. MgO's was about 3 eV too low, and that of an oxide of Al and Ti 1.5 eV too high. So a change in the barrier for electrons between insulators was no better than predicting none.", "caveats": ["By our own rule, a cell is partly crystallised if its cations' strongest Bragg peak is over half a perfect crystal's. Glassy ones have 0.15 to 0.4 of it, and some lie between.", "The hybrid's gaps of these glasses can miss those of real films by about 2 eV either way. Silica's is 9.9 eV against a measured 8.9 (Afanas'ev and Stesmans, 2000), and MgO's barriers on GaN are 2.3 eV for holes and 0.1 for electrons, against a measured 1.2 and 2.8 (Supardan and colleagues, 2019)."], "against_photoemission": "This very pair wasn't compared. In the check's HfO₂ on GaN, the barrier for holes is 0.31 eV above the median of 2 series of measurements (whose values span 1.3 eV). This design may miss by another amount.", "quench_ps": 13.8, "partly_crystallised": false, "strongest_bragg_peak_of_the_cations": 0.237, "barriers_ev": {"electrons": 2.166, "holes": 0.737}, "r2scan_gap_at_one_k_point_ev": 1.903, "largest_force_left_ev_angstrom": 0.169, "structure_from_learned_potential": {"lattice_angstrom": [[9.567, 5.524, 0.0], [-9.567, 5.524, 0.0], [0.0, 0.0, 46.757]], "sites_fractional": [["Ga", 0.0001, 0.4975, 0.5996], ["Ga", 0.1672, 0.8306, 0.5985], ["Ga", 0.0002, 0.9975, 0.6], ["Ga", 0.1642, 0.3319, 0.6002], ["Ga", 0.3343, 0.6645, 0.6005], ["Ga", 0.3345, 0.1614, 0.5995], ["Ga", 0.4973, 0.4961, 0.6004], ["Ga", 0.6678, 0.8292, 0.601], ["Ga", 0.5004, 0.9973, 0.5991], ["Ga", 0.6664, 0.3322, 0.5998], ["Ga", 0.8322, 0.661, 0.5955], ["Ga", 0.8347, 0.1674, 0.5991], ["N", 0.1667, 0.6628, 0.5863], ["N", 0.3348, 0.9974, 0.585], ["N", 0.1666, 0.1644, 0.5876], ["N", 0.3315, 0.4954, 0.5862], ["N", 0.5032, 0.8314, 0.5869], ["N", 0.4995, 0.3309, 0.5863], ["N", 0.6632, 0.6619, 0.5859], ["N", 0.8338, 0.9985, 0.587], ["N", 0.6667, 0.1659, 0.5862], ["N", 0.8333, 0.4948, 0.5852], ["N", 0.0001, 0.8327, 0.5856], ["N", 0.0006, 0.3323, 0.5857], ["Ga", 0.1669, 0.6658, 0.5446], ["Ga", 0.3339, 0.0, 0.544], ["Ga", 0.1668, 0.1667, 0.5449], ["Ga", 0.3331, 0.4993, 0.5447], ["Ga", 0.5005, 0.8329, 0.5449], ["Ga", 0.5001, 0.3334, 0.5446], ["Ga", 0.6649, 0.6659, 0.5442], ["Ga", 0.8332, 0.9996, 0.5448], ["Ga", 0.6665, 0.1668, 0.5445], ["Ga", 0.8334, 0.4984, 0.5438], ["Ga", 0.0008, 0.8342, 0.5439], ["Ga", 0.0004, 0.3334, 0.5443], ["N", 0.0, 0.5, 0.5308], ["N", 0.1667, 0.8333, 0.5308], ["N", 0.0, 0.0, 0.5308], ["N", 0.1667, 0.3333, 0.5308], ["N", 0.3333, 0.6667, 0.5308], ["N", 0.3333, 0.1667, 0.5308], ["N", 0.5, 0.5, 0.5308], ["N", 0.6667, 0.8333, 0.5308], ["N", 0.5, 0.0, 0.5308], ["N", 0.6667, 0.3333, 0.5308], ["N", 0.8333, 0.6667, 0.5308], ["N", 0.8333, 0.1667, 0.5308], ["Ga", 0.0, 0.5, 0.489], ["Ga", 0.1667, 0.8333, 0.489], ["Ga", 0.0, 0.0, 0.489], ["Ga", 0.1667, 0.3333, 0.489], ["Ga", 0.3333, 0.6667, 0.489], ["Ga", 0.3333, 0.1667, 0.489], ["Ga", 0.5, 0.5, 0.489], ["Ga", 0.6667, 0.8333, 0.489], ["Ga", 0.5, 0.0, 0.489], ["Ga", 0.6667, 0.3333, 0.489], ["Ga", 0.8333, 0.6667, 0.489], ["Ga", 0.8333, 0.1667, 0.489], ["N", 0.1667, 0.6667, 0.4753], ["N", 0.3333, 1.0, 0.4753], ["N", 0.1667, 0.1667, 0.4753], ["N", 0.3333, 0.5, 0.4753], ["N", 0.5, 0.8333, 0.4753], ["N", 0.5, 0.3333, 0.4753], ["N", 0.6667, 0.6667, 0.4753], ["N", 0.8333, 1.0, 0.4753], ["N", 0.6667, 0.1667, 0.4753], ["N", 0.8333, 0.5, 0.4753], ["N", 0.0, 0.8333, 0.4753], ["N", 1.0, 0.3333, 0.4753], ["Ga", 0.1667, 0.6667, 0.4334], ["Ga", 0.3333, 1.0, 0.4334], ["Ga", 0.1667, 0.1667, 0.4334], ["Ga", 0.3333, 0.5, 0.4334], ["Ga", 0.5, 0.8333, 0.4334], ["Ga", 0.5, 0.3333, 0.4334], ["Ga", 0.6667, 0.6667, 0.4334], ["Ga", 0.8333, 1.0, 0.4334], ["Ga", 0.6667, 0.1667, 0.4334], ["Ga", 0.8333, 0.5, 0.4334], ["Ga", 0.0, 0.8333, 0.4334], ["Ga", 1.0, 0.3333, 0.4334], ["N", 0.0, 0.5, 0.4197], ["N", 0.1667, 0.8333, 0.4197], ["N", 0.0, 0.0, 0.4197], ["N", 0.1667, 0.3333, 0.4197], ["N", 0.3333, 0.6667, 0.4197], ["N", 0.3333, 0.1667, 0.4197], ["N", 0.5, 0.5, 0.4197], ["N", 0.6667, 0.8333, 0.4197], ["N", 0.5, 0.0, 0.4197], ["N", 0.6667, 0.3333, 0.4197], ["N", 0.8333, 0.6667, 0.4197], ["N", 0.8333, 0.1667, 0.4197], ["Ga", 0.0, 0.5, 0.3779], ["Ga", 0.1667, 0.8333, 0.3779], ["Ga", 0.0, 0.0, 0.3779], ["Ga", 0.1667, 0.3333, 0.3779], ["Ga", 0.3333, 0.6667, 0.3779], ["Ga", 0.3333, 0.1667, 0.3779], ["Ga", 0.5, 0.5, 0.3779], ["Ga", 0.6667, 0.8333, 0.3779], ["Ga", 0.5, 0.0, 0.3779], ["Ga", 0.6667, 0.3333, 0.3779], ["Ga", 0.8333, 0.6667, 0.3779], ["Ga", 0.8333, 0.1667, 0.3779], ["N", 0.1667, 0.6667, 0.3642], ["N", 0.3333, 1.0, 0.3642], ["N", 0.1667, 0.1667, 0.3642], ["N", 0.3333, 0.5, 0.3642], ["N", 0.5, 0.8333, 0.3642], ["N", 0.5, 0.3333, 0.3642], ["N", 0.6667, 0.6667, 0.3642], ["N", 0.8333, 1.0, 0.3642], ["N", 0.6667, 0.1667, 0.3642], ["N", 0.8333, 0.5, 0.3642], ["N", 0.0, 0.8333, 0.3642], ["N", 1.0, 0.3333, 0.3642], ["H", 0.3333, 1.0, 0.3424], ["H", 0.1667, 0.1667, 0.3424], ["H", 0.3333, 0.5, 0.3424], ["H", 0.5, 0.8333, 0.3424], ["H", 0.6667, 0.6667, 0.3424], ["H", 0.6667, 0.1667, 0.3424], ["H", 0.8333, 0.5, 0.3424], ["H", 0.0, 0.8333, 0.3424], ["H", 1.0, 0.3333, 0.3424], ["Ga", 0.007, 0.5039, 0.9964], ["Ga", 0.1748, 0.838, 0.0007], ["Ga", 0.0063, 0.0076, 0.0009], ["Ga", 0.1712, 0.3373, 0.9998], ["Ga", 0.3387, 0.6702, 1.0], ["Ga", 0.3387, 0.1709, 0.0021], ["Ga", 0.5066, 0.5024, 0.0009], ["Ga", 0.6761, 0.8355, 0.9982], ["Ga", 0.5009, 0.0005, 0.0017], ["Ga", 0.6721, 0.3349, 0.0011], ["Ga", 0.8418, 0.6697, 0.0013], ["Ga", 0.8305, 0.1623, 0.9988], ["N", 0.1707, 0.6679, 0.0137], ["N", 0.3368, 0.0037, 0.0149], ["N", 0.1722, 0.1735, 0.0147], ["N", 0.3395, 0.5043, 0.0137], ["N", 0.5082, 0.8351, 0.0129], ["N", 0.5071, 0.3381, 0.0147], ["N", 0.6722, 0.6687, 0.0132], ["N", 0.8352, 0.0008, 0.0142], ["N", 0.6687, 0.1654, 0.0143], ["N", 0.8416, 0.5016, 0.0134], ["N", 0.0077, 0.8397, 0.0134], ["N", 0.0002, 0.3329, 0.011], ["Ga", 0.1666, 0.6661, 0.0552], ["Ga", 0.3335, 0.0002, 0.0562], ["Ga", 0.1672, 0.1678, 0.0559], ["Ga", 0.3341, 0.5006, 0.0555], ["Ga", 0.5015, 0.8333, 0.0551], ["Ga", 0.5012, 0.3341, 0.056], ["Ga", 0.6673, 0.6674, 0.0554], ["Ga", 0.833, 0.0001, 0.0554], ["Ga", 0.6673, 0.1663, 0.0557], ["Ga", 0.8351, 0.5, 0.0552], ["Ga", 0.0014, 0.8347, 0.0555], ["Ga", 0.9997, 0.3335, 0.0543], ["N", 0.0, 0.5, 0.0692], ["N", 0.1667, 0.8333, 0.0692], ["N", 0.0, 0.0, 0.0692], ["N", 0.1667, 0.3333, 0.0692], ["N", 0.3333, 0.6667, 0.0692], ["N", 0.3333, 0.1667, 0.0692], ["N", 0.5, 0.5, 0.0692], ["N", 0.6667, 0.8333, 0.0692], ["N", 0.5, 0.0, 0.0692], ["N", 0.6667, 0.3333, 0.0692], ["N", 0.8333, 0.6667, 0.0692], ["N", 0.8333, 0.1667, 0.0692], ["Ga", 0.0, 0.5, 0.1111], ["Ga", 0.1667, 0.8333, 0.1111], ["Ga", 0.0, 0.0, 0.1111], ["Ga", 0.1667, 0.3333, 0.1111], ["Ga", 0.3333, 0.6667, 0.1111], ["Ga", 0.3333, 0.1667, 0.1111], ["Ga", 0.5, 0.5, 0.1111], ["Ga", 0.6667, 0.8333, 0.1111], ["Ga", 0.5, 0.0, 0.1111], ["Ga", 0.6667, 0.3333, 0.1111], ["Ga", 0.8333, 0.6667, 0.1111], ["Ga", 0.8333, 0.1667, 0.1111], ["N", 0.1667, 0.6667, 0.1248], ["N", 0.3333, 1.0, 0.1248], ["N", 0.1667, 0.1667, 0.1248], ["N", 0.3333, 0.5, 0.1248], ["N", 0.5, 0.8333, 0.1248], ["N", 0.5, 0.3333, 0.1248], ["N", 0.6667, 0.6667, 0.1248], ["N", 0.8333, 1.0, 0.1248], ["N", 0.6667, 0.1667, 0.1248], ["N", 0.8333, 0.5, 0.1248], ["N", 0.0, 0.8333, 0.1248], ["N", 1.0, 0.3333, 0.1248], ["Ga", 0.1667, 0.6667, 0.1666], ["Ga", 0.3333, 1.0, 0.1666], ["Ga", 0.1667, 0.1667, 0.1666], ["Ga", 0.3333, 0.5, 0.1666], ["Ga", 0.5, 0.8333, 0.1666], ["Ga", 0.5, 0.3333, 0.1666], ["Ga", 0.6667, 0.6667, 0.1666], ["Ga", 0.8333, 1.0, 0.1666], ["Ga", 0.6667, 0.1667, 0.1666], ["Ga", 0.8333, 0.5, 0.1666], ["Ga", 0.0, 0.8333, 0.1666], ["Ga", 1.0, 0.3333, 0.1666], ["N", 0.0, 0.5, 0.1803], ["N", 0.1667, 0.8333, 0.1803], ["N", 0.0, 0.0, 0.1803], ["N", 0.1667, 0.3333, 0.1803], ["N", 0.3333, 0.6667, 0.1803], ["N", 0.3333, 0.1667, 0.1803], ["N", 0.5, 0.5, 0.1803], ["N", 0.6667, 0.8333, 0.1803], ["N", 0.5, 0.0, 0.1803], ["N", 0.6667, 0.3333, 0.1803], ["N", 0.8333, 0.6667, 0.1803], ["N", 0.8333, 0.1667, 0.1803], ["Ga", 0.0, 0.5, 0.2222], ["Ga", 0.1667, 0.8333, 0.2222], ["Ga", 0.0, 0.0, 0.2222], ["Ga", 0.1667, 0.3333, 0.2222], ["Ga", 0.3333, 0.6667, 0.2222], ["Ga", 0.3333, 0.1667, 0.2222], ["Ga", 0.5, 0.5, 0.2222], ["Ga", 0.6667, 0.8333, 0.2222], ["Ga", 0.5, 0.0, 0.2222], ["Ga", 0.6667, 0.3333, 0.2222], ["Ga", 0.8333, 0.6667, 0.2222], ["Ga", 0.8333, 0.1667, 0.2222], ["N", 0.1667, 0.6667, 0.2359], ["N", 0.3333, 1.0, 0.2359], ["N", 0.1667, 0.1667, 0.2359], ["N", 0.3333, 0.5, 0.2359], ["N", 0.5, 0.8333, 0.2359], ["N", 0.5, 0.3333, 0.2359], ["N", 0.6667, 0.6667, 0.2359], ["N", 0.8333, 1.0, 0.2359], ["N", 0.6667, 0.1667, 0.2359], ["N", 0.8333, 0.5, 0.2359], ["N", 0.0, 0.8333, 0.2359], ["N", 1.0, 0.3333, 0.2359], ["H", 0.3333, 1.0, 0.2577], ["H", 0.1667, 0.1667, 0.2577], ["H", 0.3333, 0.5, 0.2577], ["H", 0.5, 0.8333, 0.2577], ["H", 0.6667, 0.6667, 0.2577], ["H", 0.6667, 0.1667, 0.2577], ["H", 0.8333, 0.5, 0.2577], ["H", 0.0, 0.8333, 0.2577], ["H", 1.0, 0.3333, 0.2577], ["O", 0.7797, 0.2669, 0.9091], ["O", 0.8348, 0.5543, 0.9138], ["O", 0.8629, 0.7703, 0.796], ["Hf", 0.0738, 0.91, 0.7789], ["Ge", 0.8492, 0.3797, 0.8203], ["Hf", 0.6927, 0.6104, 0.9326], ["O", 0.9416, 0.317, 0.8015], ["O", 0.5762, 0.4669, 0.9009], ["Hf", 0.6265, 0.3648, 0.732], ["O", 0.1436, 0.4894, 0.6804], ["O", 0.9872, 0.1778, 0.85], ["O", 0.4992, 0.1545, 0.6824], ["Ge", 0.9845, 0.1008, 0.7382], ["Ge", 0.4242, 0.77, 0.8851], ["O", 0.7522, 0.5654, 0.8581], ["O", 0.0378, 0.7945, 0.7452], ["O", 0.7068, 0.5078, 0.7609], ["Hf", 0.6362, 0.0256, 0.7351], ["O", 0.4478, 0.3108, 0.801], ["O", 0.2977, 0.302, 0.9135], ["O", 0.068, 0.3839, 0.9024], ["O", 0.7219, 0.8333, 0.9585], ["O", 0.3447, 0.0327, 0.8837], ["O", 0.5783, 0.607, 0.8202], ["Hf", 0.259, 0.9144, 0.8514], ["O", 0.1451, 0.2545, 0.7366], ["O", 0.0422, 0.5292, 0.9572], ["Ge", 0.8518, 0.004, 0.9458], ["Ge", 0.8395, 0.8087, 0.6518], ["Ge", 0.1538, 0.6206, 0.7042], ["O", 0.351, 0.6509, 0.6384], ["O", 0.3415, 0.1494, 0.6391], ["O", 0.5491, 0.2871, 0.856], ["Hf", 0.6236, 0.1602, 0.9369], ["O", 0.783, 0.1122, 0.959], ["O", 0.6992, 0.7313, 0.903], ["Hf", 0.9697, 0.1612, 0.8088], ["Hf", 0.8367, 0.5146, 0.6667], ["Hf", 0.1153, 0.1405, 0.6737], ["O", 0.8644, 0.7451, 0.6841], ["O", 0.4388, 0.3243, 0.7326], ["O", 0.8555, 0.6655, 0.9623], ["Hf", 0.0168, 0.6937, 0.9345], ["O", 0.6815, 0.2771, 0.805], ["Ge", 0.3457, 0.335, 0.9482], ["O", 0.1949, 0.01, 0.6851], ["O", 0.2175, 0.5994, 0.7356], ["O", 0.6603, 0.444, 0.6907], ["O", 0.5093, 0.492, 0.9593], ["O", 0.8393, 0.8576, 0.8547], ["O", 0.8365, 0.1886, 0.6384], ["O", 0.1993, 0.7066, 0.9176], ["O", 0.9729, 0.4767, 0.6392], ["Hf", 0.4806, 0.314, 0.6647], ["O", 0.0488, 0.8085, 0.8668], ["O", 0.9896, 0.9778, 0.6417], ["O", 0.6734, 0.3101, 0.963], ["Hf", 0.428, 0.656, 0.7408], ["O", 0.5377, 0.2343, 0.9104], ["O", 0.9054, 0.0533, 0.9096], ["O", 0.4735, 0.8506, 0.7464], ["O", 0.1868, 0.8422, 0.6367], ["O", 0.3998, 0.0473, 0.8221], ["Hf", 0.1955, 0.5181, 0.9289], ["O", 0.5071, 0.0072, 0.6389], ["Hf", 0.5964, 0.6023, 0.8686], ["Hf", 0.3739, 0.2277, 0.8841], ["Hf", 0.051, 0.8321, 0.7053], ["Ge", 0.9861, 0.3354, 0.6611], ["O", 0.1174, 0.8541, 0.8154], ["O", 0.4012, 0.42, 0.8579], ["O", 0.6465, 0.0112, 0.6937], ["O", 0.3479, 0.689, 0.9602], ["O", 0.6371, 0.7372, 0.7495], ["Hf", 0.6712, 0.6438, 0.7801], ["Hf", 0.3805, 0.4335, 0.8166], ["O", 0.1908, 0.2844, 0.8011], ["O", 0.987, 0.2056, 0.6843], ["O", 0.4765, 0.4705, 0.6402], ["O", 0.843, 0.3501, 0.8579], ["O", 0.9911, 0.0396, 0.774], ["Hf", 0.6678, 0.146, 0.6655], ["O", 0.5591, 0.7755, 0.8604], ["O", 0.4107, 0.5109, 0.7729], ["O", 0.3685, 0.608, 0.9013], ["O", 0.173, 0.1024, 0.8695], ["O", 0.2475, 0.0732, 0.7652], ["O", 0.84, 0.6595, 0.6352], ["O", 0.4311, 0.6105, 0.6997], ["O", 0.1377, 0.3247, 0.6404], ["Hf", 0.9149, 0.7141, 0.8341], ["O", 0.9243, 0.5574, 0.8161], ["O", 0.8354, 0.3345, 0.6811], ["O", 0.4717, 0.8949, 0.9137], ["O", 0.305, 0.3091, 0.68], ["O", 0.9972, 0.9995, 0.7102], ["Ge", 0.7237, 0.9298, 0.8488], ["O", 0.3406, 0.1915, 0.9635], ["Hf", 0.2932, 0.2662, 0.7623], ["Hf", 0.0007, 0.9527, 0.8859], ["Ge", 0.3429, 0.8319, 0.943], ["O", 0.9875, 0.6104, 0.6982], ["O", 0.6629, 0.3445, 0.64], ["Hf", 0.326, 0.9629, 0.6635], ["O", 0.1946, 0.8361, 0.961], ["O", 0.6969, 0.8168, 0.6401], ["O", 0.2349, 0.8037, 0.6944], ["O", 0.0077, 0.0568, 0.9636], ["O", 0.7699, 0.9912, 0.814], ["O", 0.8352, 0.1062, 0.744], ["O", 0.2203, 0.384, 0.9604], ["Ge", 0.5201, 0.2211, 0.8208], ["Hf", 0.9043, 0.2231, 0.8835], ["O", 0.4744, 0.9911, 0.9618], ["Hf", 0.3357, 0.511, 0.6653], ["Hf", 0.7123, 0.3878, 0.8871], ["O", 0.621, 0.1908, 0.7409], ["O", 0.3186, 0.7774, 0.8585], ["O", 0.7171, 0.0491, 0.8711], ["O", 0.013, 0.8599, 0.9203]]}, "structure_after_r2scan": {"lattice_angstrom": [[9.567, 5.524, 0.0], [-9.567, 5.524, 0.0], [0.0, 0.0, 46.757]], "sites_fractional": [["Ga", 0.9968, 0.4982, 0.6], ["Ga", 0.1645, 0.8315, 0.5989], ["Ga", 0.9975, 0.9984, 0.6001], ["Ga", 0.1609, 0.3328, 0.6005], ["Ga", 0.3314, 0.6654, 0.6006], ["Ga", 0.3312, 0.1622, 0.5997], ["Ga", 0.4943, 0.4972, 0.6008], ["Ga", 0.6649, 0.8303, 0.6008], ["Ga", 0.4972, 0.9981, 0.5996], ["Ga", 0.6632, 0.333, 0.6001], ["Ga", 0.83, 0.6622, 0.5959], ["Ga", 0.831, 0.1679, 0.5996], ["N", 0.1637, 0.6636, 0.5864], ["N", 0.3321, 0.9983, 0.5853], ["N", 0.1637, 0.1655, 0.5876], ["N", 0.3288, 0.4963, 0.5864], ["N", 0.5004, 0.8325, 0.587], ["N", 0.4965, 0.3318, 0.5865], ["N", 0.6609, 0.6626, 0.586], ["N", 0.8315, 0.9997, 0.587], ["N", 0.6636, 0.1666, 0.5864], ["N", 0.8304, 0.4958, 0.5854], ["N", 0.9976, 0.8336, 0.5857], ["N", 0.9973, 0.3328, 0.5859], ["Ga", 0.1665, 0.6659, 0.5448], ["Ga", 0.3337, 0.0001, 0.5442], ["Ga", 0.1664, 0.1669, 0.545], ["Ga", 0.3328, 0.4994, 0.5449], ["Ga", 0.5001, 0.8332, 0.545], ["Ga", 0.4997, 0.3335, 0.5448], ["Ga", 0.6647, 0.6659, 0.5444], ["Ga", 0.833, 0.9999, 0.5449], ["Ga", 0.6661, 0.1668, 0.5447], ["Ga", 0.8331, 0.4985, 0.544], ["Ga", 0.0006, 0.8343, 0.5441], ["Ga", 0.0, 0.3335, 0.5445], ["N", 0.0, 0.5, 0.5308], ["N", 0.1667, 0.8333, 0.5308], ["N", 0.0, 0.0, 0.5308], ["N", 0.1667, 0.3333, 0.5308], ["N", 0.3333, 0.6667, 0.5308], ["N", 0.3333, 0.1667, 0.5308], ["N", 0.5, 0.5, 0.5308], ["N", 0.6667, 0.8333, 0.5308], ["N", 0.5, 0.0, 0.5308], ["N", 0.6667, 0.3333, 0.5308], ["N", 0.8333, 0.6667, 0.5308], ["N", 0.8333, 0.1667, 0.5308], ["Ga", 0.0, 0.5, 0.489], ["Ga", 0.1667, 0.8333, 0.489], ["Ga", 0.0, 0.0, 0.489], ["Ga", 0.1667, 0.3333, 0.489], ["Ga", 0.3333, 0.6667, 0.489], ["Ga", 0.3333, 0.1667, 0.489], ["Ga", 0.5, 0.5, 0.489], ["Ga", 0.6667, 0.8333, 0.489], ["Ga", 0.5, 0.0, 0.489], ["Ga", 0.6667, 0.3333, 0.489], ["Ga", 0.8333, 0.6667, 0.489], ["Ga", 0.8333, 0.1667, 0.489], ["N", 0.1667, 0.6667, 0.4753], ["N", 0.3333, 1.0, 0.4753], ["N", 0.1667, 0.1667, 0.4753], ["N", 0.3333, 0.5, 0.4753], ["N", 0.5, 0.8333, 0.4753], ["N", 0.5, 0.3333, 0.4753], ["N", 0.6667, 0.6667, 0.4753], ["N", 0.8333, 1.0, 0.4753], ["N", 0.6667, 0.1667, 0.4753], ["N", 0.8333, 0.5, 0.4753], ["N", 0.0, 0.8333, 0.4753], ["N", 1.0, 0.3333, 0.4753], ["Ga", 0.1667, 0.6667, 0.4334], ["Ga", 0.3333, 1.0, 0.4334], ["Ga", 0.1667, 0.1667, 0.4334], ["Ga", 0.3333, 0.5, 0.4334], ["Ga", 0.5, 0.8333, 0.4334], ["Ga", 0.5, 0.3333, 0.4334], ["Ga", 0.6667, 0.6667, 0.4334], ["Ga", 0.8333, 1.0, 0.4334], ["Ga", 0.6667, 0.1667, 0.4334], ["Ga", 0.8333, 0.5, 0.4334], ["Ga", 0.0, 0.8333, 0.4334], ["Ga", 1.0, 0.3333, 0.4334], ["N", 0.0, 0.5, 0.4197], ["N", 0.1667, 0.8333, 0.4197], ["N", 0.0, 0.0, 0.4197], ["N", 0.1667, 0.3333, 0.4197], ["N", 0.3333, 0.6667, 0.4197], ["N", 0.3333, 0.1667, 0.4197], ["N", 0.5, 0.5, 0.4197], ["N", 0.6667, 0.8333, 0.4197], ["N", 0.5, 0.0, 0.4197], ["N", 0.6667, 0.3333, 0.4197], ["N", 0.8333, 0.6667, 0.4197], ["N", 0.8333, 0.1667, 0.4197], ["Ga", 0.0, 0.5, 0.3779], ["Ga", 0.1667, 0.8333, 0.3779], ["Ga", 0.0, 0.0, 0.3779], ["Ga", 0.1667, 0.3333, 0.3779], ["Ga", 0.3333, 0.6667, 0.3779], ["Ga", 0.3333, 0.1667, 0.3779], ["Ga", 0.5, 0.5, 0.3779], ["Ga", 0.6667, 0.8333, 0.3779], ["Ga", 0.5, 0.0, 0.3779], ["Ga", 0.6667, 0.3333, 0.3779], ["Ga", 0.8333, 0.6667, 0.3779], ["Ga", 0.8333, 0.1667, 0.3779], ["N", 0.1667, 0.6667, 0.3642], ["N", 0.3333, 1.0, 0.3642], ["N", 0.1667, 0.1667, 0.3642], ["N", 0.3333, 0.5, 0.3642], ["N", 0.5, 0.8333, 0.3642], ["N", 0.5, 0.3333, 0.3642], ["N", 0.6667, 0.6667, 0.3642], ["N", 0.8333, 1.0, 0.3642], ["N", 0.6667, 0.1667, 0.3642], ["N", 0.8333, 0.5, 0.3642], ["N", 0.0, 0.8333, 0.3642], ["N", 1.0, 0.3333, 0.3642], ["H", 0.3333, 1.0, 0.3424], ["H", 0.1667, 0.1667, 0.3424], ["H", 0.3333, 0.5, 0.3424], ["H", 0.5, 0.8333, 0.3424], ["H", 0.6667, 0.6667, 0.3424], ["H", 0.6667, 0.1667, 0.3424], ["H", 0.8333, 0.5, 0.3424], ["H", 0.0, 0.8333, 0.3424], ["H", 1.0, 0.3333, 0.3424], ["Ga", 0.0035, 0.5016, 0.9974], ["Ga", 0.1712, 0.8369, 0.9997], ["Ga", 0.0032, 0.008, 0.0003], ["Ga", 0.1693, 0.3372, 0.0006], ["Ga", 0.3362, 0.6676, 0.9993], ["Ga", 0.3371, 0.1721, 0.0011], ["Ga", 0.5079, 0.5053, 0.0016], ["Ga", 0.6741, 0.8341, 0.9986], ["Ga", 0.4993, 0.9996, 0.0009], ["Ga", 0.669, 0.3342, 0.0012], ["Ga", 0.8395, 0.6663, 0.002], ["Ga", 0.8266, 0.1626, 0.9994], ["N", 0.17, 0.6686, 0.0134], ["N", 0.3344, 0.0036, 0.014], ["N", 0.1703, 0.1721, 0.0144], ["N", 0.3392, 0.5049, 0.0142], ["N", 0.5056, 0.8338, 0.0125], ["N", 0.5044, 0.3379, 0.0148], ["N", 0.673, 0.6703, 0.0139], ["N", 0.8328, 0.0005, 0.0143], ["N", 0.6648, 0.1645, 0.0146], ["N", 0.8383, 0.4981, 0.0143], ["N", 0.0055, 0.8397, 0.013], ["N", 0.9981, 0.3315, 0.0118], ["Ga", 0.1667, 0.6664, 0.055], ["Ga", 0.3332, 0.0004, 0.0556], ["Ga", 0.167, 0.1675, 0.0557], ["Ga", 0.3342, 0.5011, 0.0556], ["Ga", 0.5011, 0.8331, 0.0548], ["Ga", 0.5007, 0.3339, 0.0559], ["Ga", 0.6674, 0.6676, 0.0557], ["Ga", 0.8328, 0.0, 0.0554], ["Ga", 0.6666, 0.1662, 0.0557], ["Ga", 0.8345, 0.4991, 0.0555], ["Ga", 0.0014, 0.8349, 0.0552], ["Ga", 0.9992, 0.3332, 0.0545], ["N", 0.0, 0.5, 0.0692], ["N", 0.1667, 0.8333, 0.0692], ["N", 0.0, 0.0, 0.0692], ["N", 0.1667, 0.3333, 0.0692], ["N", 0.3333, 0.6667, 0.0692], ["N", 0.3333, 0.1667, 0.0692], ["N", 0.5, 0.5, 0.0692], ["N", 0.6667, 0.8333, 0.0692], ["N", 0.5, 0.0, 0.0692], ["N", 0.6667, 0.3333, 0.0692], ["N", 0.8333, 0.6667, 0.0692], ["N", 0.8333, 0.1667, 0.0692], ["Ga", 0.0, 0.5, 0.1111], ["Ga", 0.1667, 0.8333, 0.1111], ["Ga", 0.0, 0.0, 0.1111], ["Ga", 0.1667, 0.3333, 0.1111], ["Ga", 0.3333, 0.6667, 0.1111], ["Ga", 0.3333, 0.1667, 0.1111], ["Ga", 0.5, 0.5, 0.1111], ["Ga", 0.6667, 0.8333, 0.1111], ["Ga", 0.5, 0.0, 0.1111], ["Ga", 0.6667, 0.3333, 0.1111], ["Ga", 0.8333, 0.6667, 0.1111], ["Ga", 0.8333, 0.1667, 0.1111], ["N", 0.1667, 0.6667, 0.1248], ["N", 0.3333, 1.0, 0.1248], ["N", 0.1667, 0.1667, 0.1248], ["N", 0.3333, 0.5, 0.1248], ["N", 0.5, 0.8333, 0.1248], ["N", 0.5, 0.3333, 0.1248], ["N", 0.6667, 0.6667, 0.1248], ["N", 0.8333, 1.0, 0.1248], ["N", 0.6667, 0.1667, 0.1248], ["N", 0.8333, 0.5, 0.1248], ["N", 0.0, 0.8333, 0.1248], ["N", 1.0, 0.3333, 0.1248], ["Ga", 0.1667, 0.6667, 0.1666], ["Ga", 0.3333, 1.0, 0.1666], ["Ga", 0.1667, 0.1667, 0.1666], ["Ga", 0.3333, 0.5, 0.1666], ["Ga", 0.5, 0.8333, 0.1666], ["Ga", 0.5, 0.3333, 0.1666], ["Ga", 0.6667, 0.6667, 0.1666], ["Ga", 0.8333, 1.0, 0.1666], ["Ga", 0.6667, 0.1667, 0.1666], ["Ga", 0.8333, 0.5, 0.1666], ["Ga", 0.0, 0.8333, 0.1666], ["Ga", 1.0, 0.3333, 0.1666], ["N", 0.0, 0.5, 0.1803], ["N", 0.1667, 0.8333, 0.1803], ["N", 0.0, 0.0, 0.1803], ["N", 0.1667, 0.3333, 0.1803], ["N", 0.3333, 0.6667, 0.1803], ["N", 0.3333, 0.1667, 0.1803], ["N", 0.5, 0.5, 0.1803], ["N", 0.6667, 0.8333, 0.1803], ["N", 0.5, 0.0, 0.1803], ["N", 0.6667, 0.3333, 0.1803], ["N", 0.8333, 0.6667, 0.1803], ["N", 0.8333, 0.1667, 0.1803], ["Ga", 0.0, 0.5, 0.2222], ["Ga", 0.1667, 0.8333, 0.2222], ["Ga", 0.0, 0.0, 0.2222], ["Ga", 0.1667, 0.3333, 0.2222], ["Ga", 0.3333, 0.6667, 0.2222], ["Ga", 0.3333, 0.1667, 0.2222], ["Ga", 0.5, 0.5, 0.2222], ["Ga", 0.6667, 0.8333, 0.2222], ["Ga", 0.5, 0.0, 0.2222], ["Ga", 0.6667, 0.3333, 0.2222], ["Ga", 0.8333, 0.6667, 0.2222], ["Ga", 0.8333, 0.1667, 0.2222], ["N", 0.1667, 0.6667, 0.2359], ["N", 0.3333, 1.0, 0.2359], ["N", 0.1667, 0.1667, 0.2359], ["N", 0.3333, 0.5, 0.2359], ["N", 0.5, 0.8333, 0.2359], ["N", 0.5, 0.3333, 0.2359], ["N", 0.6667, 0.6667, 0.2359], ["N", 0.8333, 1.0, 0.2359], ["N", 0.6667, 0.1667, 0.2359], ["N", 0.8333, 0.5, 0.2359], ["N", 0.0, 0.8333, 0.2359], ["N", 1.0, 0.3333, 0.2359], ["H", 0.3333, 1.0, 0.2577], ["H", 0.1667, 0.1667, 0.2577], ["H", 0.3333, 0.5, 0.2577], ["H", 0.5, 0.8333, 0.2577], ["H", 0.6667, 0.6667, 0.2577], ["H", 0.6667, 0.1667, 0.2577], ["H", 0.8333, 0.5, 0.2577], ["H", 0.0, 0.8333, 0.2577], ["H", 1.0, 0.3333, 0.2577], ["O", 0.7445, 0.2573, 0.9076], ["O", 0.8265, 0.5464, 0.9126], ["O", 0.8388, 0.77, 0.7961], ["Hf", 0.0471, 0.9107, 0.7781], ["Ge", 0.8323, 0.3922, 0.8209], ["Hf", 0.7178, 0.6473, 0.9311], ["O", 0.9188, 0.3289, 0.8002], ["O", 0.576, 0.4916, 0.903], ["Hf", 0.6152, 0.3691, 0.7328], ["O", 0.1336, 0.49, 0.6808], ["O", 0.9706, 0.1973, 0.848], ["O", 0.4894, 0.1569, 0.6824], ["Ge", 0.9704, 0.1076, 0.7374], ["Ge", 0.416, 0.7811, 0.883], ["O", 0.7292, 0.5718, 0.8577], ["O", 0.0231, 0.7946, 0.7451], ["O", 0.6864, 0.511, 0.7619], ["Hf", 0.6193, 0.0276, 0.7366], ["O", 0.419, 0.3082, 0.8025], ["O", 0.303, 0.3593, 0.9151], ["O", 0.0506, 0.3844, 0.9038], ["O", 0.7197, 0.8317, 0.9585], ["O", 0.3159, 0.045, 0.8774], ["O", 0.5521, 0.607, 0.8216], ["Hf", 0.2412, 0.9112, 0.8481], ["O", 0.1324, 0.2596, 0.7365], ["O", 0.0292, 0.5198, 0.9584], ["Ge", 0.8396, 0.01, 0.9468], ["Ge", 0.8332, 0.8117, 0.652], ["Ge", 0.1412, 0.621, 0.7045], ["O", 0.3415, 0.6532, 0.6387], ["O", 0.3323, 0.1522, 0.6393], ["O", 0.5204, 0.2887, 0.8569], ["Hf", 0.5905, 0.1575, 0.9355], ["O", 0.7672, 0.1101, 0.9607], ["O", 0.7093, 0.7561, 0.899], ["Hf", 0.9509, 0.1756, 0.807], ["Hf", 0.8258, 0.5135, 0.6669], ["Hf", 0.1094, 0.1435, 0.674], ["O", 0.8531, 0.751, 0.6848], ["O", 0.4264, 0.3235, 0.7331], ["O", 0.8483, 0.643, 0.9639], ["Hf", 0.0037, 0.6634, 0.9352], ["O", 0.6627, 0.2959, 0.8063], ["Ge", 0.3592, 0.3558, 0.9493], ["O", 0.1867, 0.0122, 0.6853], ["O", 0.1997, 0.5989, 0.7364], ["O", 0.6504, 0.4453, 0.691], ["O", 0.5197, 0.5075, 0.9605], ["O", 0.8355, 0.8784, 0.8521], ["O", 0.8274, 0.1887, 0.6387], ["O", 0.1917, 0.6887, 0.9173], ["O", 0.9645, 0.4761, 0.6394], ["Hf", 0.4715, 0.3167, 0.665], ["O", 0.034, 0.8185, 0.8674], ["O", 0.9838, 0.98, 0.6417], ["O", 0.6528, 0.2994, 0.9634], ["Hf", 0.4114, 0.6605, 0.7412], ["O", 0.5009, 0.2396, 0.9115], ["O", 0.876, 0.053, 0.9104], ["O", 0.4522, 0.8531, 0.747], ["O", 0.1794, 0.845, 0.6371], ["O", 0.3897, 0.0472, 0.8203], ["Hf", 0.2103, 0.5045, 0.9259], ["O", 0.4995, 0.0093, 0.6391], ["Hf", 0.5721, 0.6083, 0.8697], ["Hf", 0.3392, 0.2349, 0.8854], ["Hf", 0.0401, 0.8348, 0.7055], ["Ge", 0.9769, 0.3358, 0.6612], ["O", 0.0966, 0.8664, 0.8152], ["O", 0.372, 0.4116, 0.8585], ["O", 0.6287, 0.0129, 0.6952], ["O", 0.3431, 0.6826, 0.9592], ["O", 0.6202, 0.7459, 0.7507], ["Hf", 0.6452, 0.6438, 0.7808], ["Hf", 0.3563, 0.4357, 0.8172], ["O", 0.1702, 0.2932, 0.7998], ["O", 0.9781, 0.2063, 0.6844], ["O", 0.4694, 0.4738, 0.6404], ["O", 0.8234, 0.3573, 0.8583], ["O", 0.97, 0.0435, 0.7734], ["Hf", 0.6583, 0.147, 0.6663], ["O", 0.5503, 0.7885, 0.8587], ["O", 0.3986, 0.5154, 0.7732], ["O", 0.3815, 0.6193, 0.8974], ["O", 0.1302, 0.1114, 0.8854], ["O", 0.2247, 0.0744, 0.766], ["O", 0.8356, 0.6624, 0.6356], ["O", 0.4167, 0.6159, 0.7002], ["O", 0.1308, 0.3262, 0.6406], ["Hf", 0.8952, 0.7236, 0.8348], ["O", 0.9156, 0.571, 0.8179], ["O", 0.8268, 0.3358, 0.6815], ["O", 0.4522, 0.9004, 0.912], ["O", 0.2977, 0.3135, 0.6805], ["O", 0.9908, 0.0055, 0.7105], ["Ge", 0.7133, 0.9408, 0.8465], ["O", 0.3393, 0.201, 0.9623], ["Hf", 0.2785, 0.2686, 0.7623], ["Hf", 0.959, 0.9312, 0.8902], ["Ge", 0.3296, 0.8214, 0.9424], ["O", 0.9762, 0.6124, 0.698], ["O", 0.6549, 0.346, 0.6402], ["Hf", 0.3178, 0.9638, 0.6642], ["O", 0.1823, 0.8284, 0.9596], ["O", 0.6904, 0.8189, 0.6399], ["O", 0.225, 0.8045, 0.6948], ["O", 0.9986, 0.0598, 0.9633], ["O", 0.7519, 0.0039, 0.8118], ["O", 0.8222, 0.1156, 0.7431], ["O", 0.2215, 0.3884, 0.9624], ["Ge", 0.4987, 0.2239, 0.8218], ["Hf", 0.8851, 0.2266, 0.8832], ["O", 0.4622, 0.9821, 0.9614], ["Hf", 0.3264, 0.514, 0.6657], ["Hf", 0.6868, 0.3905, 0.8867], ["O", 0.6058, 0.1936, 0.7422], ["O", 0.3002, 0.7751, 0.8576], ["O", 0.7027, 0.0558, 0.8695], ["O", 0.9461, 0.8152, 0.9238]]}, "definitions": "The barrier for holes is the channel's valence edge less the insulator's, and that for electrons is the insulator's conduction edge less the channel's. By our own rule, the glass's valence edge passes over one filled level for every 20 anions, which in oxides usually puts it 0.2 to 0.7 eV under the highest, and with nitrogen can put it further. Its conduction edge passes over up to as many empty levels that are spread over fewer than ten atoms.", "run_times": ["r²SCAN and HSE06 on the channel's crystal (4 atoms): 11 s on 16 vCPUs (Intel Xeon).", "melt, quench and vibrations of the glass with PET-MAD, 6 runs (102 atoms): 838 to 933 s each on 4 vCPUs (Intel Xeon).", "r²SCAN relaxation of the glass in the DFT code, 6 runs (102 atoms): 213 to 309 s each on 16 vCPUs (AMD EPYC).", "levels of the glass in the DFT code, once with HSE06 and twice with dielectric-dependent PBE0, 6 runs (102 atoms): 456 to 827 s each on 16 vCPUs (AMD EPYC, Intel Xeon).", "melt and quench of the insulator on the channel with PET-MAD, 10 runs (288 atoms): 649 to 4,787 s each on 16 vCPUs (AMD EPYC, Intel Xeon).", "r²SCAN relaxation of the stack in the DFT code, 10 runs (378 atoms): 371 to 829 s each on 16 vCPUs (AMD EPYC, Intel Xeon)."]}